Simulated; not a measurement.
{"formula": "Yb2Te4SO14", "space_group": "P-1", "property": "magnetic ground state among collinear orders", "method": {"name": "r²SCAN", "program": "dft", "known_error": "On compounds of Ce, Yb and the actinides in our tests, it told rightly whether a magnet has a net moment or is an antiferromagnet in 29 of 41, and gave moments to 30 of 43 that have no magnetic order. Its competing phases and elements may have used any of our builds. Put on one zero, their energies agreed within 0.13 meV per atom in nine of ten, but about one magnetic run in fifty ended in another state."}, "notes": ["The moments are spins alone, and a site's is that within a sphere whose radius is about 0.4 of its atom's shortest bond.", "A label such as Yb1 counts that element's sites, in the structure's order.", "The values with spin–orbit coupling rest on a further run, with no atom moved and the spins started along c. All the others leave it out.", "r²SCAN binds trivalent Yb too weakly, by about 0.6 eV for each Yb atom beyond its usual error, and divalent YbCl₂ by 0.4, in our tests against measurement. It also puts Yb's filled 4f levels too high, which narrows the gap of a compound of divalent Yb or closes it.", "Beside the open 4f shell of trivalent Ce, Eu or Yb, the gap in r²SCAN usually opens at the 4f levels, and was 4 to 8 times too narrow in our tests on five oxides."], "caution": "Some of these results are doubtful; see the notes after them.", "structure": {"cell": {"a": 6.779, "b": 9.335, "c": 9.853, "alpha": 90.35, "beta": 72.73, "gamma": 89.09}, "sites": [["Yb", "2i", 0.1313, 0.1957, 0.4218], ["Yb", "2i", 0.2486, 0.9797, 0.7191], ["Te", "2i", 0.1247, 0.2516, 0.0428], ["Te", "2i", 0.2686, 0.8997, 0.2135], ["Te", "2i", 0.4263, 0.6374, 0.8561], ["Te", "2i", 0.4433, 0.6965, 0.4582], ["S", "2i", 0.0168, 0.4533, 0.7142], ["O", "2i", 0.0182, 0.3785, 0.5815], ["O", "2i", 0.024, 0.9244, 0.3675], ["O", "2i", 0.0869, 0.4038, 0.2815], ["O", "2i", 0.0854, 0.123, 0.1967], ["O", "2i", 0.0942, 0.6274, 0.1592], ["O", "2i", 0.1757, 0.1102, 0.9053], ["O", "2i", 0.2224, 0.8136, 0.5625], ["O", "2i", 0.2245, 0.783, 0.8784], ["O", "2i", 0.2336, 0.4763, 0.7137], ["O", "2i", 0.3517, 0.1658, 0.5649], ["O", "2i", 0.3981, 0.7355, 0.2767], ["O", "2i", 0.4103, 0.0294, 0.2949], ["O", "2i", 0.4251, 0.2523, 0.0437], ["O", "2i", 0.4351, 0.3174, 0.332]], "relaxed_in": "r²SCAN", "starting_structure": "a measured one from the Crystallography Open Database"}, "values": {"magnetic_order": "antiferromagnetic", "kind_of_order_is_decided_in_this_method": false, "net_moment_μB_per_formula_unit": 0.0, "site_moments_μB": {"Yb1": [0.94, -0.94], "Yb2": [0.94, -0.94]}, "with_spin_orbit": {"sizes_of_spin_moments_μB": {"Yb": 0.86}}, "without_it_on_the_same_k_points": {"sizes_of_spin_moments_μB": {"Yb": 0.94}}, "list_of_orders": [{"order": "spins opposed in none of the Yb1–Yb2 pairs at 3.67 Å, all at 4.31 Å, none of the Yb2–Yb2 pairs at 5.57 Å and none of the Yb1–Yb1 pairs at 5.98 Å", "energy_meV_per_magnetic_atom": -0.3}, {"order": "spins opposed in none of the Yb1–Yb2 pairs at 3.67 Å, all at 4.31 Å, none of the Yb2–Yb2 pairs at 5.57 Å and all of the Yb1–Yb1 pairs at 5.98 Å", "energy_meV_per_magnetic_atom": -0.3}, {"order": "spins opposed in none of the Yb1–Yb2 pairs at 3.67 Å, all at 4.31 Å, all of the Yb2–Yb2 pairs at 5.57 Å and none of the Yb1–Yb1 pairs at 5.98 Å", "energy_meV_per_magnetic_atom": -0.3}, {"order": "spins opposed in all of the Yb1–Yb2 pairs at 3.67 Å, all at 4.31 Å, all of the Yb2–Yb2 pairs at 5.57 Å and none of the Yb1–Yb1 pairs at 5.98 Å", "energy_meV_per_magnetic_atom": -0.3}, {"order": "the ground state's order (spins opposed in all of the Yb1–Yb2 pairs at 3.67 Å, all at 4.31 Å, all of the Yb2–Yb2 pairs at 5.57 Å and all of the Yb1–Yb1 pairs at 5.98 Å)", "energy_meV_per_magnetic_atom": -0.3}, {"order": "parallel spins", "energy_meV_per_magnetic_atom": 0}]}, "ground_state": {"method": "r²SCAN", "program": "dft", "energy_above_hull_meV_per_atom": 0}, "notes_on_the_results": {"notes": ["By their coarse meshes of k-points, the list's energies can be several meV off.", "The lowest orders that were compared lie within 1 meV per magnetic atom of each other, so in this method the crystal would order only below about 10 K, if at all, unless other pairs of spins couple more strongly.", "The magnetic order is undecided, since the lowest states are too close to rank with confidence. One of them has a net moment of 1.0 μB per formula unit, and the values are for another. Spins are opposed in all of the Yb1–Yb2 pairs at 3.67 Å and in none at 3.83 Å. The spins form alternating (110) layers, 2.4 to 3.0 Å apart.", "This is the lowest state found from 36 collinear starts. The list's distances and energies, per Yb, are from rougher runs with fewer k-points, on the structure relaxed from parallel spins. With the full k-points, and relaxed only where that promised a gain, this state lies 0.3 meV per Yb below parallel spins. Relaxing this order promised next to no gain, so its structure is the one to which the parallel start relaxed. The order that is lowest in the list has no final run to set against this one, so the pattern of the opposed spins is in doubt. The list leaves out further states, from −0.3 up.", "The ground state's band edges weren't searched for again with spin–orbit coupling, so its gap with that may be too wide."]}}